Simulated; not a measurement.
{"formula": "Y5IrTe4", "space_group": "I4/mmm", "property": "plasma frequency and Fermi velocity", "method": {"name": "r²SCAN+rVV10", "program": "The DFT code and BoltzTraP2 26.3.1", "known_error": "In our tests on 28 metals, its plasma frequencies missed the measured ones by 13% in the median and were mostly too high, most of all in the magnets Fe and FeSn, at 1.7 and 2.6 times the measured."}, "notes": ["BoltzTraP2 interpolated the bands from 1300 irreducible k-points. The sums over the Fermi surface are at 300 K, without spin–orbit coupling. The plasma frequency is Drude's, unscreened. All electrons are taken to have one mean free path λ, which isn't calculated. Correlations that make electrons heavier are left out."], "values": {"plasma_frequency_eV": 3.18, "rms_fermi_velocity_1e5_m_per_s": 4.46, "resistivity_times_mean_free_path_1e-16_ohm_m2": 25.1, "lowest_plasma_frequency_eV": 0.93, "highest_plasma_frequency_eV": 3.84, "resistivity_times_mean_free_path_along_best_axis_1e-16_ohm_m2": 17.6, "resistivity_times_mean_free_path_along_worst_axis_1e-16_ohm_m2": 172}, "structure": {"cell": {"a": 4.244, "c": 31.032}, "sites": [["Y", "2a", 0, 0, 0], ["Y", "4e", 0, 0, 0.2101], ["Y", "4e", 0, 0, 0.4175], ["Ir", "2b", 0, 0, 0.5], ["Te", "4e", 0, 0, 0.1048], ["Te", "4e", 0, 0, 0.3094]], "relaxed_in": "r²SCAN+rVV10", "starting_structure": "a calculated one from the Alexandria database"}, "ground_state": {"method": "r²SCAN+rVV10", "program": "dft", "energy_above_hull_meV_per_atom": 94, "magnetic_order": "none"}, "notes_on_the_results": {"notes": ["The plasma frequency is 3.84 eV in the ab plane and 0.93 along c, with a root mean square of 3.18. On their own k-mesh, these sums have 0.55 states per eV and atom at the Fermi level.", "The resistivity times λ is 17.6 × 10⁻¹⁶ Ω m² in the ab plane and 172 along c, with a harmonic mean of 25.1."]}, "run_times": {"this_property": ["r²SCAN+rVV10 single point with band energies, 9 runs (10 atoms, 243 k-points): from 8 s (bands at 35 k-points) to 47 s (bands at 1,300 k-points) on 16 vCPUs, summing to 3.1 min.", "BoltzTraP2, band interpolation and Boltzmann transport, 5 runs (10 atoms, 5 bands): from 3 s (35 irreducible k-points) to 12 s (1,300 irreducible k-points) on 4 vCPUs (AMD EPYC), summing to 26 s.", "Together these used 52 vCPU-minutes."]}}